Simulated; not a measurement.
{"formula": "CeHo2TmN4", "space_group": "P2/m", "property": "relaxed structure and formation energy", "method": {"name": "r²SCAN", "program": "our DFT code", "known_error": "On compounds of trivalent lanthanides with 4f in the core in our tests, it missed measured volumes by 1.5% and five formation enthalpies by 0.1 eV per atom on average. Its competing phases and elements may have used any of our builds. Put on one zero, their energies agreed within 0.13 meV per atom in nine of ten, but about one magnetic run in fifty ended in another state."}, "notes": ["A learned potential took the relaxation's first steps, and DFT finished it. No distortion of lower symmetry was looked for, except any that an order of spins or orbitals brings, so the crystal may be unstable against one.", "The hull is built from a list of measured and predicted phases of these elements, in the same method. Most of those were relaxed by a learned potential and then loosely by DFT, which in a few left the potential's cell as it was.", "The states at the Fermi level are averaged over about 0.1 eV.", "A label such as Ho1 counts that element's sites, in the structure's order.", "Our list of phases has no other structure of this formula, so none was compared.", "Ho and Tm are calculated as trivalent, with their 4f electrons held in the core, so those moments and levels are left out. Their PAW files are pslibrary's, regenerated with an added f projector that was set by agreement with VASP.", "Holding 4f in the core leaves false steps in formation energy from one lanthanide to the next. The energy above the hull mostly cancels these steps. r²SCAN leaves the 4f electron of trivalent Ce at the Fermi level, which can make an insulator a metal. A partly filled 4f shell has several states in r²SCAN, and a calculation can end in one that is up to 0.1 eV per atom above the lowest. A frozen 4f shell overstates the lanthanides' contraction.", "r²SCAN can give a metal moments that are too large, or that the real one lacks, and can choose the wrong order.", "The moment on Ce is the spin alone, without the orbital moment, which opposes the spin and is usually larger."], "caution": "Some of these results are doubtful; see the notes after them.", "structure": {"cell": {"a": 5.985, "b": 3.457, "c": 5.983, "beta": 109.32}, "sites": [["Ce", "1a", 0, 0, 0], ["Ho", "1f", 0, 0.5, 0.5], ["Ho", "1g", 0.5, 0, 0.5], ["Tm", "1e", 0.5, 0.5, 0], ["N", "2m", 0.253, 0, 0.7514], ["N", "2n", 0.2554, 0.5, 0.2529]], "relaxed_in": "r²SCAN", "before_relaxation": {"source": "a calculated one from the Alexandria database", "space_group": "P2/m", "cell": {"a": 5.995, "b": 3.47, "c": 5.996, "beta": 109.29}, "sites": [["Ce", "1a", 0, 0, 0], ["Ho", "1f", 0, 0.5, 0.5], ["Ho", "1g", 0.5, 0, 0.5], ["Tm", "1e", 0.5, 0.5, 0], ["N", "2m", 0.2513, 0, 0.7532], ["N", "2n", 0.2527, 0.5, 0.2503]]}}, "values": {"formation_energy_eV_per_atom": -1.951, "energy_above_hull_meV_per_atom": 29, "band_gap_eV": 0.0, "states_at_fermi_level_per_eV_per_atom": 0.43, "unenhanced_sommerfeld_coefficient_mJ_per_K2_per_mol_of_atoms": 1.02, "density_g_per_cm3": 9.88, "volume_Å3_per_atom": 14.6, "magnetic_order_without_the_4f_moments_of_Ho_and_Tm": "ferromagnetic", "kind_of_order_is_decided_in_this_method": false, "net_moment_without_the_4f_moments_of_Ho_and_Tm_μB_per_formula_unit": 0.53, "dimensions_of_bonding": 3, "is_polar": false, "nearest_neighbours_Å": {"Ho–N": 2.43, "Tm–N": 2.43, "Ce–N": 2.45}, "neighbours": {"Ce": "6 N (2 at 2.45 and 4 at 2.47 Å), 6 Ho (4 at 3.45 and 2 at 3.46 Å), 4 Tm at 3.46 Å and 2 Ce at 3.46 Å [CeN₆ octahedron]", "Ho1": "6 N (2 at 2.45 and 4 at 2.46 Å), 4 Ce at 3.45 Å, 6 Ho at 3.46 Å and 2 Tm at 3.46 Å [HoN₆ octahedron]", "Ho2": "6 N at 2.43 Å, 4 Tm at 3.45 Å, 6 Ho at 3.46 Å and 2 Ce at 3.46 Å [HoN₆ octahedron]", "Tm": "6 N (2 at 2.43 and 4 at 2.44 Å), 6 Ho (4 at 3.45 and 2 at 3.46 Å), 4 Ce at 3.46 Å and 2 Tm at 3.46 Å [TmN₆ octahedron]", "N1": "3 Ho (1 at 2.43 and 2 at 2.46 Å), 2 Tm at 2.44 Å and 1 Ce at 2.45 Å", "N2": "3 Ho (2 at 2.43 and 1 at 2.45 Å), 1 Tm at 2.43 Å and 2 Ce at 2.47 Å"}, "lowest_mixture_of_other_formulas": [{"formula": "HoN", "space_group": "Fm-3m", "share_of_atoms": 0.5, "formation_energy_eV_per_atom": -2.043, "structure_is_from": "the Materials Project"}, {"formula": "CeN", "space_group": "Fm-3m", "share_of_atoms": 0.25, "formation_energy_eV_per_atom": -1.7, "structure_is_from": "the Materials Project"}, {"formula": "TmN", "space_group": "Fm-3m", "share_of_atoms": 0.25, "formation_energy_eV_per_atom": -2.136, "structure_is_from": "the Materials Project"}], "energy_above_that_mixture_meV_per_atom": 29}, "notes_on_the_results": {"notes": ["Through its 6 N, Ce shares edges with 2 Ce, 6 Ho and 4 Tm, and corners with 6 Ho. Through its 6 N, Ho1 shares edges with 4 Ce, 6 Ho and 2 Tm, and corners with 6 Tm. Through its 6 N, Ho2 shares edges with 2 Ce, 6 Ho and 4 Tm, and corners with 6 Ce. Through its 6 N, Tm shares edges with 4 Ce, 6 Ho and 2 Tm, and corners with 6 Ho.", "The formation energy is relative to fcc Ce, hcp Ho (taken without spin, though weak 5d moments would lower that metal by about 20 meV per atom in r²SCAN with 4f frozen), hcp Tm (taken without spin, though weak 5d moments would lower that metal by about 25 meV per atom in r²SCAN with 4f frozen) and N₂ molecules.", "The magnetic order is undecided, since the lowest states are too close to rank with confidence."]}, "run_times": {"relaxation_and_ground_state": ["The learned potential PET-OMat, first guess at the structure, which DFT may not use (8 atoms): 12 s on 4 vCPUs (AMD EPYC).", "Our DFT code, r²SCAN single point, 10 runs (8 atoms): from 11 s (250 k-points, light settings) to 31 s (288 k-points, spin-polarised, light settings) on 4 vCPUs, summing to 3.0 min.", "Our DFT code, r²SCAN single point, 12 runs (spin-polarised): from 10 s (16 atoms, 140 k-points, light settings) to 49 s (32 atoms, 72 k-points, light settings) on 16 vCPUs (Intel Xeon), summing to 4.7 min.", "Our DFT code, r²SCAN relaxation (8 atoms, 336 k-points, spin-polarised, 6 steps): 19 s on 16 vCPUs (Intel Xeon).", "Our DFT code, r²SCAN single point with band energies (8 atoms, 768 k-points, bands at 514 k-points, spin-polarised): 26 s on 16 vCPUs (Intel Xeon).", "Together these used 1.7 vCPU-hours."]}}